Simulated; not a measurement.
{"formula": "AcBi3S6", "space_group": "P2_1/m", "property": "point defect", "of": {"defect": "Ac vacancy"}, "method": {"name": "r²SCAN+rVV10 supercell at one k-point, searched from several starting structures in PBEsol, corrected for its size, and set against HSE06's band edges", "program": "VASP 6.6.1, with our DFT code for the band edges and the permittivity, and pydefect 0.10.1 for the correction", "known_error": "This sort of defect wasn't checked systematically, but donors' levels deeper than 0.1 eV were 0.4 eV from measured ones on average, and anion vacancies' 0.6 eV; formation energies were 0.5 eV off for Schottky and Frenkel pairs, nearly all in halides, and a like calculation of neutral oxygen vacancies was 0.8 eV off."}, "notes": ["Charges from +1 to −3 were calculated, in a supercell of 60 atoms whose images lie 11.6 Å apart. There, at one mean-value k-point, away from Γ, VASP relaxed 37 defect structures with PBEsol, and then, with r²SCAN+rVV10, the best at each charge that the defect held. A relaxation stops, often at its first step in the second functional, once it is predicted to gain under 4 meV more in the first or 8 meV in the second, and that gain is counted. One that runs out of steps may have up to 50 meV left. The size correction (after Kumagai and Oba) uses a static permittivity of 22 to 51 by axis.", "At a charge of −1 or above, the vacancy's holes can bond the anions around it in many ways. So further starting structures brought those anions together, or moved one towards the empty site. The most promising new structures, if any, were also relaxed in r²SCAN+rVV10, and count where it finds them clearly lower. A still lower one isn't ruled out.", "Only the nearest neighbours are listed, so longer bonds may be left out.", "The remaining notes are on the crystal's structure and ground state.", "Without spin–orbit coupling, the gap in r²SCAN+rVV10 of a compound of Pb, Bi or Po can be far wider than the real one, as it is in PbTe and Bi₂Te₃.", "With spin–orbit coupling a gap in r²SCAN+rVV10 is usually too narrow, so it needn't be nearer the real one than the gap without."], "caution": "Some of these results are doubtful; see the notes after them.", "values": {"host_band_gap_eV": 2.04, "stable_charges": [1, -1, -3], "further_charges_may_be_stable": true, "transition_levels": [{"charges": "+1/-1", "above_valence_band_eV": 0.72, "below_conduction_band_eV": 1.32}, {"charges": "-1/-3", "above_valence_band_eV": 0.8, "below_conduction_band_eV": 1.24}], "formation_energy_with_fermi_level_at_valence_band_top_eV": {"+1": 1.63, "-1": 3.06, "-3": 4.66}, "formation_energy_with_fermi_level_in_mid_gap_eV": 1.6, "growth_for_these_energies": {"favours_the_defect": "most", "chemical_potentials_from_elements_at_0_K_eV": {"Ac": -5.96}, "in_equilibrium_with": ["solid Bi₂S₃ from the Materials Project", "solid AcS₂ (structure by analogy)"]}, "opposite_growth": {"chemical_potentials_from_elements_at_0_K_eV": {"Ac": -5.24}, "in_equilibrium_with": ["elemental Bi", "solid Ac₂S₃ (structure by analogy)"], "adds_to_formation_energy_eV": 0.72}}, "structure": {"cell": {"a": 11.604, "b": 4.088, "c": 11.766, "beta": 107.63}, "sites": [["Bi", "2e", 0.0551, 0.25, 0.1645], ["Bi", "2e", 0.3445, 0.25, 0.9042], ["Bi", "2e", 0.814, 0.25, 0.5206], ["Ac", "2e", 0.4545, 0.25, 0.3059], ["S", "2e", 0.0256, 0.25, 0.3835], ["S", "2e", 0.0996, 0.25, 0.9259], ["S", "2e", 0.3816, 0.25, 0.5353], ["S", "2e", 0.5745, 0.25, 0.8969], ["S", "2e", 0.6994, 0.25, 0.2486], ["S", "2e", 0.7572, 0.25, 0.7247]], "relaxed_in": "r²SCAN+rVV10", "starting_structure": "a calculated one from the Open Quantum Materials Database"}, "ground_state": {"method": "r²SCAN+rVV10", "program": "our DFT code", "energy_above_hull_meV_per_atom": 0, "magnetic_order": "none"}, "notes_on_the_results": {"notes": ["Aligned by the mean electrostatic potential, HSE06's valence-band top lies 0.29 eV below r²SCAN+rVV10's, and its conduction-band bottom 0.11 eV above r²SCAN+rVV10's, whose gap is 1.64 eV with the supercell's settings. These values leave out spin–orbit coupling, which narrows the ground state's gap by 0.62 eV. Unless it is said below, a deep level stays put while those edges move, so its depth changes by that edge's shift.", "The level (+1/−1) is where those two charges cross, but the charge 0 may be stable between them, since its hole might trap itself in so polar a crystal, and no distortion that would trap it was calculated. The charge of +1 may not be stable at all, since the state at a charge of 0 may lie lower. The level (−1/−3) takes more than one electron at once (negative U), and there the charge −2 lies 0.55 eV higher with its hole self-trapped (and its self-interaction taken out).", "At a charge of −3, its 8 nearest S (at first 3.02 to 3.13 Å away) move about 0.1 Å outwards. At a charge of −1, one S atom nearby moves 1.1 Å towards the site, and then has 1 S at 2.10 Å, while one other S atom moves 0.6 Å towards the site. At a charge of +1, one S atom nearby moves 2.6 Å, into the empty site, and then has 2 S at 2.10 Å.", "These further numbers aren't settled. By r²SCAN+rVV10's own states, at +1, 0, −1 and −3, without the trapped one, (0/−1) lies 0.11 eV inside the valence band. The distortion that traps the hole costs 0.40 eV, so that its light would peak at 1.38 eV.", "With the Fermi level at the valence-band top, Bi on Ac's site and a distant vacancy of Bi together cost 1.0 eV less, so there this vacancy may turn into such a pair.", "With the Fermi level at the valence-band top, the formation energy is 4.41 eV at a charge of −2. By these runs that charge is never stable.", "With the Fermi level less than 0.49 eV below the conduction-band bottom its energy is below zero, so it would form until it had pushed the Fermi level back."]}, "run_times": {"this_property": ["Our DFT code, r²SCAN single point, 2 runs (20 atoms): 63 s (18 k-points) and 72 s (84 k-points) on 4 vCPUs (Intel Xeon).", "Our DFT code, r²SCAN single point with band energies, 3 runs (20 atoms, 18 k-points): from 47 s (bands at 35 k-points) to 75 s (bands at 67 k-points) on 4 vCPUs (Intel Xeon), summing to 3.2 min.", "Our DFT code, r²SCAN single point with band energies (20 atoms, 48 k-points, bands at 4 k-points): 26 s on 16 vCPUs (Intel Xeon).", "Our DFT code, HSE06 single point with band energies (20 atoms, 15 k-points, bands at 3 k-points): 1.9 min on 32 vCPUs (Intel Xeon).", "Our DFT code, r²SCAN DFPT Γ-point phonons, permittivity and Born charges with their ground state (20 atoms, 36 k-points, 144-point k-mesh for the field's response in a reduced basis): 36 min on 16 vCPUs (Intel Xeon).", "Our DFT code, r²SCAN DFPT permittivity and Born charges with their ground state (20 atoms, 120 k-points, 384-point k-mesh for the field's response in a reduced basis): 20 min on 16 vCPUs (Intel Xeon).", "pydefect, finite-size charge corrections, 47 runs: 2 to 4 s each on 4 vCPUs (AMD EPYC), summing to 1.9 min.", "Its runs, timed or not, include those on the perfect crystal, and any on an element, but not those behind its hull of competing phases."]}}